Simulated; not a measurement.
{"formula": "PrRh3C", "space_group": "Pm-3m", "property": "orbital make-up of the electronic states", "method": {"name": "r²SCAN, with Löwdin's projections of the states", "program": "our DFT code", "known_error": "In our tests on 61 crystals, our DFT code and VASP agreed within 0.05 eV on a centre and 1 point on a share nine times in ten, but another choice of orbitals often changes a share by 10 to 60% of itself, and typically moves a centre by 0.1 eV, or by 0.3 for an early metal's d and 0.7 for a metal's p."}, "notes": ["Our DFT code projects the states on free atoms' orbitals, made orthogonal by Löwdin's method, and our own script averages over energy, so counts and shares are approximate.", "A shell's centre is the mean energy of the middle 80% of its filled states, over all its element's atoms, and its marks are the means around their 10% and 90% points. Its count includes its share of the bonds, so a formally empty shell has one too.", "Energies are from the Fermi level, and states are counted down to −12 eV, or −17 for Pr 5d and C 2p. A shell may have gaps between its marks, so its centre is a mean and needn't be a level. Weight in a distant band can pull a mark far out, and the centre too.", "Densities of states are of both spins, and are converged to about 5%, except beside narrow peaks and in dips. Those at the Fermi level are averaged over about 0.1 eV, so beside a steep edge they take in its tail.", "The rest of the states lies in shells that aren't named, such as most elements' outer s, or in no orbital, as between the atoms. Most metals' empty p shells aren't projected on, so their neighbours' counts and shares take in part of that weight.", "The d shell of Pr is wide enough to take in part of the neighbours' states, so its weight in the filled states and at the Fermi level can be too high.", "The remaining notes are on the crystal's structure and ground state.", "Pr is calculated as trivalent, with its 4f electrons held in the core, so their moment and levels are left out. Its PAW file is pslibrary's, regenerated with an added f projector that was set by agreement with VASP."], "structure": {"cell": {"a": 4.219}, "sites": [["Pr", "1a", 0, 0, 0], ["Rh", "3c", 0, 0.5, 0.5], ["C", "1b", 0.5, 0.5, 0.5]], "relaxed_in": "r²SCAN", "starting_structure": "a calculated one from the Materials Project"}, "values": {"filled_shells": {"Pr 5d": {"electrons_per_atom": 2.1, "centre_eV": -3.32, "lower_mark_eV": -5.3, "upper_mark_eV": -1.6}, "Rh 4d": {"electrons_per_atom": 8.1, "centre_eV": -2.85, "lower_mark_eV": -5.3, "upper_mark_eV": -1.1}, "C 2p": {"electrons_per_atom": 3.1, "centre_eV": -5.71, "lower_mark_eV": -7.2, "upper_mark_eV": -2.9}}, "states_at_the_fermi_level_per_eV_per_atom": 0.14, "mean_states_per_eV_per_atom_in_ranges_from_the_fermi_level": {"−1.5 to 0 eV": 0.51, "−0.3 to 0 eV": 0.1, "0 to 0.3 eV": 0.22, "0 to 1.5 eV": 0.56}, "shares_at_the_fermi_level_percent": {"Rh 4d": 70, "C 2p": 16, "Pr 5d": 4, "the rest": 10}, "states_at_the_fermi_level_per_eV_per_atom_of_its_element": {"Pr 5d": 0.026, "Rh 4d": 0.17, "C 2p": 0.11}}, "ground_state": {"method": "r²SCAN", "program": "our DFT code", "energy_above_hull_meV_per_atom": 12, "magnetic_order_without_4f_moments": "none"}, "notes_on_the_results": {"notes": ["Within 1.5 eV of the Fermi level the density of states, per eV and atom and averaged over about 0.1 eV, is highest (0.92) at the lower end of that range. Within 1.5 eV of the Fermi level it is lowest (0.100) at −0.20 eV."]}, "run_times": {"this_property": ["Our DFT code, r²SCAN single point with density of states (5 atoms, 9×9×9 k-mesh, 16×16×16 k-mesh for the density of states): 13 s on 4 vCPUs (AMD EPYC)."]}}